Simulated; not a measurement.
{"material": "amorphous Al₀.₅Sc₀.₅O₁.₂₉N₀.₁₄ on GaN", "family": "amorphous insulators on GaN and silicon carbide", "design": {"channel": "GaN", "host": "Sc", "guest": "Al", "share": 0.5, "nitrogen": 0.1}, "what": "one cell of amorphous Al₀.₅Sc₀.₅O₁.₂₉N₀.₁₄", "formula": "Al24Sc24N6O63", "method": "Quenched from the melt with the learned potential PET-MAD, which also gave the vibrations, and relaxed with its cell in r²SCAN (our DFT code). The gap with vibrations is from one snapshot, so its difference from the gap at rest is noisy. A gap is at Γ. It passes over one filled level for every 20 anions, and up to as many empty ones that are spread over fewer than ten atoms. The optical permittivity is from r²SCAN in VASP.", "check_against_measurements": {"summary": "Barriers for holes were compared with 18 photoemission values from three groups, mostly of simple oxides on GaN. A change of insulator within one group's values was 0.63 eV off, against 1.03 eV for predicting no change, but among the metal oxides alone it was hardly better than predicting no change. Barriers for electrons failed the same check (1.6 eV off, no better than no change), and oxynitrides, the interface's own dipole and the other properties are unchecked.", "properties": {"barrier for holes": {"bar": "missed, with an error in a change of 0.63 eV, where 0.5 was allowed and predicting no change gives 1.03", "least_change_taken_as_resolved": "0.65 eV"}}, "failed": {"barrier for electrons": "an error in a change of 1.63 eV, against a bar of 0.50 and 1.60 for predicting no change"}}, "known_limit": "Against 12 measured cases on GaN and SiC, ten of this method's conduction edges were within about 0.8 eV, as often high as low. MgO's was about 3 eV too low, and that of an oxide of Al and Ti 1.5 eV too high. So a change in the barrier for electrons between insulators was no better than predicting none.", "caveats": ["By our own rule, a cell is partly crystallised if its cations' strongest Bragg peak is over half a perfect crystal's. Glassy ones have 0.15 to 0.4 of it, and some lie between.", "The hybrid's gaps of these glasses can miss those of real films by about 2 eV either way. Silica's is 9.9 eV against a measured 8.9 (Afanas'ev and Stesmans, 2000), and MgO's barriers on GaN are 2.3 eV for holes and 0.1 for electrons, against a measured 1.2 and 2.8 (Supardan and colleagues, 2019)."], "quench_ps": 14.7, "partly_crystallised": false, "gap_ev": {"r2scan": 3.907, "hse06": 4.982, "dielectric_dependent_pbe0": 5.975, "dielectric_dependent_pbe0_with_vibrations": 5.663}, "cations": {"Al": {"anions_around": 4.083, "median_bond_angstrom": 1.774}, "Sc": {"anions_around": 5.958, "median_bond_angstrom": 2.141}}, "largest_force_left_ev_angstrom": 0.025, "structure_from_learned_potential": {"lattice_angstrom": [[11.165, 0.0, 0.0], [0.0, 11.165, 0.0], [0.0, 0.0, 11.165]], "sites_fractional": [["O", 0.0696, 0.0385, 0.1905], ["O", 0.3415, 0.446, 0.1314], ["O", 0.7887, 0.8897, 0.9656], ["O", 0.9229, 0.8885, 0.4443], ["N", 0.4282, 0.9306, 0.4323], ["O", 0.4897, 0.4216, 0.3257], ["O", 0.0693, 0.7559, 0.064], ["Sc", 0.0863, 0.1617, 0.9085], ["Sc", 0.1419, 0.5108, 0.3365], ["O", 0.8822, 0.824, 0.189], ["O", 0.7284, 0.3635, 0.302], ["N", 0.5569, 0.9754, 0.1888], ["O", 0.4809, 0.1038, 0.9781], ["O", 0.0352, 0.3537, 0.9382], ["Al", 0.3126, 0.2511, 0.7727], ["O", 0.304, 0.3604, 0.8881], ["Sc", 0.2414, 0.6794, 0.1215], ["Al", 0.8416, 0.2272, 0.0805], ["Sc", 0.4679, 0.5831, 0.2268], ["Sc", 0.8133, 0.2579, 0.4368], ["O", 0.3486, 0.9367, 0.6849], ["Sc", 0.4222, 0.4642, 0.973], ["Sc", 0.3593, 0.9731, 0.8834], ["Al", 0.5151, 0.7293, 0.9562], ["Sc", 0.9263, 0.981, 0.0654], ["Sc", 0.8141, 0.713, 0.0104], ["Al", 0.3628, 0.0803, 0.4181], ["O", 0.6513, 0.3341, 0.5528], ["O", 0.2297, 0.5778, 0.9639], ["Al", 0.1001, 0.8226, 0.9266], ["Al", 0.9442, 0.4362, 0.842], ["Al", 0.9925, 0.6863, 0.1853], ["O", 0.1938, 0.8162, 0.5005], ["O", 0.004, 0.7782, 0.8021], ["Sc", 0.8322, 0.167, 0.7774], ["Sc", 0.683, 0.8992, 0.7688], ["Al", 0.8288, 0.8158, 0.3367], ["O", 0.655, 0.6588, 0.977], ["N", 0.5212, 0.2183, 0.1959], ["O", 0.9902, 0.2003, 0.4447], ["Sc", 0.1706, 0.4166, 0.0349], ["O", 0.5567, 0.3506, 0.9268], ["Al", 0.1277, 0.5823, 0.6401], ["N", 0.6122, 0.9839, 0.62], ["O", 0.1698, 0.5005, 0.5169], ["Al", 0.5477, 0.2043, 0.8787], ["O", 0.2636, 0.6294, 0.6985], ["O", 0.6915, 0.8724, 0.3946], ["O", 0.0296, 0.5198, 0.7414], ["Sc", 0.3472, 0.3007, 0.2397], ["Al", 0.2864, 0.6624, 0.8468], ["Al", 0.5472, 0.8833, 0.3222], ["Al", 0.6432, 0.1098, 0.243], ["O", 0.7873, 0.1671, 0.5978], ["O", 0.2508, 0.1223, 0.8381], ["O", 0.0053, 0.6703, 0.5648], ["O", 0.0094, 0.1817, 0.7491], ["Sc", 0.5726, 0.1667, 0.5963], ["O", 0.2939, 0.6138, 0.296], ["O", 0.8656, 0.6024, 0.1414], ["Al", 0.2238, 0.9425, 0.5916], ["Sc", 0.3265, 0.7754, 0.3793], ["O", 0.496, 0.7458, 0.6011], ["O", 0.3125, 0.0981, 0.2647], ["O", 0.4665, 0.2104, 0.7415], ["O", 0.5779, 0.4859, 0.114], ["Al", 0.0442, 0.79, 0.4627], ["Al", 0.9887, 0.9393, 0.7699], ["O", 0.8293, 0.5204, 0.5941], ["O", 0.4406, 0.6236, 0.8554], ["O", 0.8457, 0.9799, 0.7213], ["O", 0.0828, 0.9738, 0.6493], ["O", 0.7171, 0.1166, 0.3846], ["Sc", 0.082, 0.2009, 0.2759], ["O", 0.4044, 0.4323, 0.5703], ["Al", 0.5311, 0.4115, 0.4771], ["O", 0.7595, 0.101, 0.1315], ["Sc", 0.6351, 0.9889, 0.0091], ["O", 0.4516, 0.2003, 0.4699], ["O", 0.4221, 0.6866, 0.0813], ["Sc", 0.4711, 0.5802, 0.6686], ["O", 0.2258, 0.3346, 0.3741], ["O", 0.5108, 0.7273, 0.3282], ["O", 0.8558, 0.57, 0.8868], ["Sc", 0.8661, 0.4388, 0.2113], ["O", 0.2537, 0.808, 0.8965], ["Sc", 0.0883, 0.1582, 0.5896], ["O", 0.6199, 0.5083, 0.7559], ["O", 0.6758, 0.1132, 0.8565], ["Al", 0.434, 0.0791, 0.1327], ["O", 0.3084, 0.9983, 0.0612], ["Sc", 0.7765, 0.9957, 0.531], ["O", 0.2445, 0.8379, 0.2356], ["O", 0.7815, 0.3675, 0.0552], ["N", 0.5342, 0.878, 0.8944], ["O", 0.9374, 0.2682, 0.2014], ["O", 0.5909, 0.5508, 0.5211], ["O", 0.2234, 0.2785, 0.6413], ["Al", 0.2659, 0.3748, 0.5258], ["Al", 0.5967, 0.3623, 0.2123], ["Sc", 0.6557, 0.7098, 0.5102], ["Al", 0.4732, 0.9017, 0.5919], ["O", 0.811, 0.3591, 0.7823], ["Al", 0.2173, 0.9837, 0.1857], ["O", 0.9581, 0.4621, 0.372], ["N", 0.0464, 0.9742, 0.9228], ["Sc", 0.8892, 0.6565, 0.7228], ["O", 0.0437, 0.6925, 0.3368], ["O", 0.7485, 0.7566, 0.6673], ["O", 0.9065, 0.1477, 0.9654], ["Sc", 0.6887, 0.4749, 0.9378], ["Al", 0.7194, 0.4328, 0.6632], ["O", 0.1872, 0.27, 0.1423], ["O", 0.0963, 0.543, 0.1633], ["Al", 0.9046, 0.574, 0.4673], ["O", 0.2259, 0.0712, 0.4975], ["O", 0.8033, 0.6706, 0.3971]]}, "structure_after_r2scan": {"lattice_angstrom": [[11.203, 0.0, -0.21], [0.0, 11.334, 0.038], [-0.21, 0.038, 10.977]], "sites_fractional": [["O", 0.0713, 0.0384, 0.1913], ["O", 0.3415, 0.4434, 0.1343], ["O", 0.7865, 0.892, 0.9601], ["O", 0.9241, 0.8838, 0.4425], ["N", 0.4279, 0.9298, 0.4308], ["O", 0.4892, 0.417, 0.3278], ["O", 0.0671, 0.751, 0.0614], ["Sc", 0.0921, 0.1605, 0.9163], ["Sc", 0.1419, 0.5127, 0.3371], ["O", 0.8794, 0.8195, 0.1844], ["O", 0.7297, 0.3593, 0.3011], ["N", 0.5564, 0.9779, 0.1869], ["O", 0.481, 0.1032, 0.9738], ["O", 0.034, 0.3519, 0.9363], ["Al", 0.312, 0.2488, 0.7756], ["O", 0.3015, 0.3554, 0.8922], ["Sc", 0.2418, 0.6786, 0.1203], ["Al", 0.8425, 0.2268, 0.0787], ["Sc", 0.4694, 0.5825, 0.2334], ["Sc", 0.8148, 0.2537, 0.4385], ["O", 0.3501, 0.9359, 0.6844], ["Sc", 0.42, 0.4627, 0.976], ["Sc", 0.3594, 0.9725, 0.8808], ["Al", 0.5151, 0.7293, 0.9604], ["Sc", 0.9282, 0.9818, 0.0632], ["Sc", 0.8148, 0.7169, 0.0096], ["Al", 0.3622, 0.0781, 0.4199], ["O", 0.6484, 0.3362, 0.5572], ["O", 0.2332, 0.576, 0.9625], ["Al", 0.1003, 0.8231, 0.927], ["Al", 0.9415, 0.439, 0.8426], ["Al", 0.9937, 0.6819, 0.1832], ["O", 0.1946, 0.8177, 0.4984], ["O", 0.002, 0.7838, 0.7996], ["Sc", 0.8337, 0.1687, 0.7791], ["Sc", 0.688, 0.8933, 0.7704], ["Al", 0.8258, 0.815, 0.3338], ["O", 0.6556, 0.6616, 0.981], ["N", 0.5189, 0.2182, 0.1942], ["O", 0.9914, 0.2021, 0.4466], ["Sc", 0.1711, 0.4164, 0.0336], ["O", 0.5552, 0.3547, 0.9263], ["Al", 0.1262, 0.5787, 0.6418], ["N", 0.6124, 0.985, 0.6221], ["O", 0.1681, 0.4968, 0.5202], ["Al", 0.5487, 0.2091, 0.8818], ["O", 0.2624, 0.6321, 0.6967], ["O", 0.692, 0.8724, 0.3943], ["O", 0.0293, 0.522, 0.7451], ["Sc", 0.3475, 0.2974, 0.2419], ["Al", 0.2876, 0.6639, 0.8476], ["Al", 0.5455, 0.8858, 0.3219], ["Al", 0.6438, 0.1109, 0.2396], ["O", 0.783, 0.166, 0.5978], ["O", 0.2489, 0.1201, 0.8344], ["O", 0.006, 0.6675, 0.5627], ["O", 0.0099, 0.1735, 0.7514], ["Sc", 0.5746, 0.1671, 0.6035], ["O", 0.2969, 0.6145, 0.298], ["O", 0.8663, 0.5994, 0.1388], ["Al", 0.222, 0.9426, 0.5897], ["Sc", 0.3263, 0.776, 0.3804], ["O", 0.4985, 0.7474, 0.6036], ["O", 0.3135, 0.0983, 0.2632], ["O", 0.4633, 0.2115, 0.7427], ["O", 0.5775, 0.4857, 0.1179], ["Al", 0.0452, 0.7868, 0.4611], ["Al", 0.9901, 0.9441, 0.7681], ["O", 0.8248, 0.5251, 0.5928], ["O", 0.4413, 0.6229, 0.8579], ["O", 0.8448, 0.9816, 0.7215], ["O", 0.0844, 0.9735, 0.6487], ["O", 0.7228, 0.1134, 0.3816], ["Sc", 0.0843, 0.1998, 0.2774], ["O", 0.4028, 0.4322, 0.5739], ["Al", 0.5272, 0.4125, 0.4829], ["O", 0.7566, 0.1049, 0.1276], ["Sc", 0.6332, 0.9907, 0.0068], ["O", 0.4509, 0.1961, 0.4721], ["O", 0.4232, 0.6855, 0.0851], ["Sc", 0.4714, 0.5831, 0.6698], ["O", 0.2246, 0.3359, 0.3728], ["O", 0.5132, 0.7302, 0.3324], ["O", 0.8542, 0.5716, 0.8839], ["Sc", 0.8639, 0.4369, 0.2095], ["O", 0.2534, 0.8057, 0.9005], ["Sc", 0.0913, 0.156, 0.5938], ["O", 0.6227, 0.5119, 0.756], ["O", 0.6767, 0.1233, 0.8576], ["Al", 0.4331, 0.0814, 0.13], ["O", 0.3066, 0.0029, 0.0578], ["Sc", 0.7745, 0.9944, 0.5315], ["O", 0.2475, 0.8383, 0.2294], ["O", 0.7855, 0.3668, 0.0478], ["N", 0.5326, 0.8767, 0.895], ["O", 0.9393, 0.2701, 0.2022], ["O", 0.5835, 0.5532, 0.5179], ["O", 0.2218, 0.2782, 0.6419], ["Al", 0.2641, 0.3741, 0.528], ["Al", 0.5927, 0.3605, 0.2157], ["Sc", 0.6518, 0.7087, 0.5044], ["Al", 0.474, 0.9011, 0.5945], ["O", 0.8147, 0.3584, 0.7769], ["Al", 0.2186, 0.9843, 0.183], ["O", 0.9583, 0.4675, 0.3713], ["N", 0.0492, 0.9741, 0.9262], ["Sc", 0.8915, 0.6594, 0.7214], ["O", 0.0504, 0.6912, 0.3344], ["O", 0.7501, 0.759, 0.6648], ["O", 0.912, 0.1458, 0.9692], ["Sc", 0.686, 0.4802, 0.9406], ["Al", 0.7198, 0.4364, 0.6636], ["O", 0.1864, 0.266, 0.1377], ["O", 0.0982, 0.5422, 0.1603], ["Al", 0.9007, 0.5739, 0.4662], ["O", 0.225, 0.0704, 0.495], ["O", 0.8005, 0.6714, 0.393]]}, "run_times": ["r²SCAN and HSE06 on the channel's crystal in our DFT code (4 atoms): 11 s on 16 vCPUs (Intel Xeon).", "melt, quench and vibrations of the glass with PET-MAD, 6 runs (117 atoms): 1,244 to 2,709 s each on 4 vCPUs (AMD EPYC, Intel Xeon).", "r²SCAN relaxation of the glass in our DFT code, 6 runs (117 atoms): 104 to 461 s each on 16 vCPUs (AMD EPYC, Intel Xeon).", "levels of the glass in our DFT code, once with HSE06 and twice with dielectric-dependent PBE0, 6 runs (117 atoms): 221 to 596 s each on 16 vCPUs (AMD EPYC, Intel Xeon).", "melt and quench of the insulator on the channel with PET-MAD, 10 runs (298 atoms): 1,345 to 2,176 s each on 16 vCPUs (AMD EPYC).", "r²SCAN relaxation of the stack in our DFT code, 10 runs (388 atoms): 337 to 770 s each on 16 vCPUs (Intel Xeon)."]}